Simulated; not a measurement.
{"formula": "Sc2RuP", "space_group": "Amm2", "property": "Bader charges", "method": {"name": "r²SCAN, with Bader's analysis of the density", "program": "our DFT code", "known_error": "In our tests on over 100 crystals, our DFT code's and VASP's mean charges of an element differed by 0.01 e in the median, and by about 0.3 e at most, in perchlorates, where our DFT code's match a calculation with all the electrons."}, "notes": ["Sites are numbered by element in the order of the structure's list, and are given only where an element's atoms differ by 0.05 e or more.", "A Bader charge is not an oxidation state: in a salt it's usually smaller, and in an alloy it also counts how the atoms share the space.", "Our own script averages the atoms' charges, and gives any maximum of the density on a bond between two like atoms of a non-metal or metalloid to those atoms.", "Electrons between the atoms, as in an electride, count as an atom's unless the density has a maximum there."], "structure": {"cell": {"a": 3.787, "b": 3.724, "c": 9.941}, "sites": [["Sc", "2a", 0, 0, 0], ["Sc", "2b", 0.5, 0, 0.2816], ["Ru", "2a", 0, 0, 0.7159], ["P", "2b", 0.5, 0, 0.5634]], "relaxed_in": "r²SCAN", "starting_structure": "a calculated one from the Alexandria database"}, "values": {"mean_charges_e": {"Sc": 1.54, "Ru": -1.56, "P": -1.51}, "charges_of_unlike_sites_e": {"Sc1": 1.57, "Sc2": 1.5}, "mean_basin_volumes_Å3": {"Sc": 11.2, "Ru": 25.2, "P": 22.6}}, "ground_state": {"method": "r²SCAN", "program": "our DFT code", "energy_above_hull_meV_per_atom": 121, "magnetic_order": "none"}, "run_times": {"this_property": ["Our DFT code, r²SCAN single point with Bader charges (4 atoms, 3,240 k-points): 25 s on 4 vCPUs (AMD EPYC)."]}}